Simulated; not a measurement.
{"formula": "SrAu2F8", "space_group": "I-4", "property": "lattice thermal conductivity", "of": {"temperature_K": 300}, "method": {"name": "the phonons' Boltzmann equation with three-phonon, four-phonon and isotope scattering, and wave-like tunnelling between branches, on forces from r²SCAN", "program": "The DFT code, phono3py 4.13 and FourPhonon 1.3, with our own scripts for the force constants", "known_error": "In our tests near 300 K, some in PBEsol, crystals that were too anharmonic for this method or had imaginary modes came out at 0.3 to 4 times the measured value."}, "notes": ["The crystal is taken as perfectly ordered, and any mixing of its elements on one kind of site, as in a solid solution, would usually lower the conductivity, and greatly if their masses differ widely.", "An element's sites are numbered in the order in which the structure lists them.", "Wavevectors q are in the reciprocal axes of the conventional cell.", "The values leave out spin–orbit coupling.", "The remaining notes are on the crystal's structure and ground state.", "In our tests on compounds of Rh, Ir, Pd, Pt or Au with oxygen or a halogen, the gap in r²SCAN was typically 30 to 50% narrower than HSE06's, which may itself be too wide.", "With spin–orbit coupling a gap in r²SCAN is usually too narrow, so it needn't be nearer the real one than the gap without."], "caution": "Some of these results are doubtful; see the notes after them.", "values": {"conductivity_W_per_m_K": null}, "structure": {"cell": {"a": 9.549, "c": 7.326}, "sites": [["Sr", "2a", 0, 0, 0], ["Sr", "2c", 0, 0.5, 0.25], ["Au", "8g", 0.1651, 0.225, 0.6226], ["F", "8g", 0.0142, 0.8347, 0.7173], ["F", "8g", 0.0509, 0.7604, 0.2828], ["F", "8g", 0.1005, 0.5904, 0.9618], ["F", "8g", 0.1532, 0.2247, 0.0252]], "relaxed_in": "r²SCAN", "starting_structure": "a calculated one from the Open Quantum Materials Database"}, "ground_state": {"method": "r²SCAN", "program": "dft", "energy_above_hull_meV_per_atom": 0, "magnetic_order": "none"}, "notes_on_the_results": {"notes": ["The conductivity isn't settled, since at 300 K the calculated widths of its phonons are on average 8.3% of their frequencies, and we trust this perturbation theory only up to 8%. The fitted force constants give no imaginary phonon.", "The solution itself came to 0.57 W/(m K), as a mean over directions. That and the figures below may be far off, and count as no values. In our tests, crystals that were too anharmonic mostly came out at 0.4 to 0.9 times their measured conductivities, but CuI at 4 times. The force constants were fitted to the forces in 70 randomly displaced supercells, with Born charges found by perturbation theory with r²SCAN.", "By direction, the solution came to 0.63 W/(m K) in the plane of a and b, and 0.45 along c.", "The heat capacity is 2.31 MJ/(m³ K). In displacements as large as classical thermal motion's, the cubic forces are 19% of the harmonic ones. The strongest bonds set that figure, which says little of a loosely held atom. Over all the modes, most of which carry little heat, the phonons' widths are on average 8.3% of their frequencies. Four-phonon collisions make 39% of the scattering of those that carry the heat.", "Half of the heat is carried by phonons below 25 cm⁻¹, and nine tenths below 140, in a spectrum that reaches 649 and whose widest gap runs from 289 to 550. Half is carried by free paths of over 2.8 nm, in modes that hold 1.0% of the heat capacity. Half is carried by phonons that are faster than 1.1 km/s, and half by those that live longer than 2.1 ps. These medians follow whichever modes still carry the heat, so more scattering can raise them.", "By frequency, in steps of 25 cm⁻¹ from zero, the shares of the heat are 49, 24, 8, 4, 2, 3, 2, 0, 1 and 2%, with 4% above 250. By branch, counted from the lowest at each wavevector, the first 6 carry 25, 20, 21, 3, 3 and 2%, and the other 60 together 26%.", "These are the 8 modes with the largest shares of the heat on this mesh of 250 wavevectors, each with its number of equivalent wavevectors, its frequency, speed and lifetime, and their joint share: branch 3 at q = (1/5, 0, 0), ×4, 18 cm⁻¹, 2.7 km/s, 5.4 ps, 6.3%; branch 1 at q = (1/5, 1/5, 0), ×4, 10 cm⁻¹, 2.3 km/s, 7.0 ps, 5.3%; branch 3 at q = (0, 0, 1/5), ×2, 21 cm⁻¹, 2.2 km/s, 7.0 ps, 3.8%; branch 1 at q = (1/5, 0, 0), ×4, 7 cm⁻¹, 1.9 km/s, 5.8 ps, 3.4%; branch 1 at q = (1/5, 0, 1/5), ×8, 12 cm⁻¹, 1.1 km/s, 7.2 ps, 3.2%; branch 3 at q = (1/5, 0, 1/5), ×8, 26 cm⁻¹, 2.0 km/s, 2.4 ps, 3.2%; branch 2 at q = (1/5, 0, 1/5), ×8, 16 cm⁻¹, 1.5 km/s, 4.3 ps, 3.2%; branch 2 at q = (1/5, 0, 0), ×4, 9 cm⁻¹, 1.4 km/s, 8.2 ps, 2.6%. The modes nearest Γ also stand for the longer waves that the mesh misses, so their shares, and those of the lowest frequencies, depend on the mesh. The four-phonon rates are sampled at random, so the lifetime and share of a mode that is scattered mostly that way can be far off.", "It would be 26% higher without four-phonon scattering, the same with one isotope of each element, and the same by relaxation times, which treat every collision as resisting the flow. Tunnelling between modes gives 65% of it, or 0.37 W/(m K), which is left out of the shares of the heat above. Our own correction for the longest sound waves, which phono3py's mesh samples poorly, gives 5% of the conductivity. In grains of 100 nm, whose walls scatter every phonon, it is 0.56 W/(m K), or 98% as much. That includes 0.37 W/(m K) of tunnelling, which was calculated again with the walls' scattering added to the modes' widths. Of the heat in those grains, tunnelling aside, half is carried below 26 cm⁻¹ and nine tenths below 143, and the lowest three branches carry 64%. With tunnelling, the conductivity within such a grain is 0.62 W/(m K) along a, 0.62 along b and 0.44 along c. Tunnelling isn't calculated again for the mean values without four-phonon scattering and with one isotope of each element, but is held at 0.37 W/(m K).", "By the fitted force constants, the lowest optical mode at Γ is 38 cm⁻¹, with 56% of its kinetic energy on F (24% on F3 and 13% on F1), 28% on Au and 16% on Sr (16% on Sr1); and the lowest mode of the waves that double the cell, at q = (1/2, 1/2, 0), is 23 cm⁻¹, with 54% of its kinetic energy on Au, 29% on F and 17% on Sr. Under 40 cm⁻¹ the fit can be off by tens of cm⁻¹, and can hide a weak instability. A mode can be low because its atoms are heavy, so these shares needn't show which atom is held most loosely.", "At 300 K its phonons are strongly damped. Heat then also shifts their frequencies, which is left out, and can change the value by a third or more.", "A separate calculation of its harmonic spectrum, by frozen waves, found no imaginary mode at its own wavevectors.", "The remaining notes are on the crystal's structure and ground state.", "Learned potentials relaxed some other structures of this formula and put them higher, and DFT didn't calculate them, so one may still be lower."]}, "run_times": {"this_property": ["Drawing of randomly displaced supercells: 3 s on 4 vCPUs (Intel Xeon).", "r²SCAN single point, 16 runs: from 21 s (110 atoms, 1 k-point) to 38 s (88 atoms, 2 k-points) on 4 vCPUs (Intel Xeon), summing to 7.6 min.", "r²SCAN single point, 58 runs: from 4 s (66 atoms, 4 k-points) to 79 s (110 atoms, 2×2×2 k-mesh) on 16 vCPUs, summing to 20 min.", "r²SCAN DFPT permittivity and Born charges with their ground state (22 atoms, 32 k-points, further k-points of its own for the field's response): 35 s on 16 vCPUs (Intel Xeon).", "phono3py and FourPhonon, phonon Boltzmann transport with three-phonon scattering and randomly sampled four-phonon processes, after a fit of force constants to given forces (22 atoms, 250 three-phonon q-points): 4.0 min on 16 vCPUs (Intel Xeon).", "Together these used 7.0 vCPU-hours."]}}